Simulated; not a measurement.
{"formula": "Sr2Mg2Pd", "space_group": "C2/c", "property": "Bader charges", "method": {"name": "r²SCAN, with Bader's analysis of the density", "program": "our DFT code", "known_error": "In our tests on over 100 crystals, our DFT code's and VASP's mean charges of an element differed by 0.01 e in the median, and by about 0.3 e at most, in perchlorates, where our DFT code's match a calculation with all the electrons."}, "notes": ["A Bader charge is not an oxidation state: in a salt it's usually smaller, and in an alloy it also counts how the atoms share the space.", "Our own script averages the atoms' charges, and gives any maximum of the density on a bond between two like atoms of a non-metal or metalloid to those atoms.", "Electrons between the atoms, as in an electride, count as an atom's unless the density has a maximum there."], "structure": {"cell": {"a": 12.387, "b": 6.867, "c": 7.442, "beta": 107.77}, "sites": [["Sr", "8f", 0.1523, 0.0836, 0.1319], ["Mg", "8f", 0.0955, 0.4036, 0.4671], ["Pd", "4e", 0, 0.7102, 0.25]], "relaxed_in": "r²SCAN", "starting_structure": "a calculated one from the Alexandria database"}, "values": {"mean_charges_e": {"Sr": 1.18, "Mg": 0.33, "Pd": -3.01}, "mean_basin_volumes_Å3": {"Sr": 24.5, "Mg": 24.7, "Pd": 52.4}}, "ground_state": {"method": "r²SCAN", "program": "our DFT code", "energy_above_hull_meV_per_atom": 78, "magnetic_order": "none"}, "run_times": {"this_property": ["Our DFT code, r²SCAN single point with Bader charges (10 atoms, 294 k-points): 12 s on 16 vCPUs (AMD EPYC)."]}}